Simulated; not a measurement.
{"formula": "Ho2OsB6", "space_group": "Pbam", "property": "electric field gradients and quadrupole couplings", "method": {"name": "r²SCAN", "program": "our DFT code", "known_error": "These runs use's own PAW data, which differ from the ground state's."}, "notes": ["The gradients are for atoms at rest. Vzz is the tensor's principal value of largest size. A coupling is the size of eQVzz/h, for the isotope's tabulated quadrupole moment Q (Stone, IAEA, INDC(NDS)-0833, 2021). A site's number counts its element's sites in the structure's order.", "Spin–orbit coupling is left out, which can move the gradients at and beside Os. In our tests it moved some heavy elements' by next to nothing, and Bi's in Bi₂Se₃ by over half.", "We haven't compared a gradient at Os with measurement, so the known error doesn't cover it.", "In our tests on five metals of lanthanides with 4f in the core, each relaxed in both codes, our DFT code's and VASP's gradients at atoms other than the lanthanide and Pt differed by up to a quarter, and small ones and their asymmetries by more.", "Any hyperfine field from the 4f moments of Ho is left out.", "The remaining notes are on the crystal's structure and ground state.", "Ho is calculated as trivalent, with its 4f electrons held in the core, so their moment and levels are left out. Its PAW file is pslibrary's, regenerated with an added f projector that was set by agreement with VASP.", "The ground state's values with spin–orbit coupling are our DFT code's without it, plus the changes that VASP finds in r²SCAN, since our DFT code can't add it with our PAW files that hold 4f electrons in the core."], "caution": "Some of these results are doubtful; see the notes after them.", "structure": {"cell": {"a": 9.107, "b": 11.473, "c": 3.638}, "sites": [["Ho", "4g", 0.056, 0.1265, 0], ["Ho", "4g", 0.1783, 0.4139, 0], ["Os", "4g", 0.1373, 0.6786, 0], ["B", "4h", 0.017, 0.2869, 0.5], ["B", "4h", 0.0535, 0.5671, 0.5], ["B", "4h", 0.1103, 0.9694, 0.5], ["B", "4h", 0.1318, 0.8144, 0.5], ["B", "4h", 0.2094, 0.2331, 0.5], ["B", "4h", 0.2474, 0.5799, 0.5]], "relaxed_in": "r²SCAN", "starting_structure": "a calculated one from the Materials Project"}, "values": {"sites": {"Ho1": {"Vzz_1e21_V_per_m2": null}, "Ho2": {"Vzz_1e21_V_per_m2": null}, "Os": {"Vzz_1e21_V_per_m2": 5.86, "asymmetry": 0.94, "Vzz_axis": "at 80° to its shortest bond (to B)", "isotope": "189Os", "quadrupole_coupling_size_MHz": 122, "highest_NQR_line_MHz": 69.3}, "B1": {"Vzz_1e21_V_per_m2": 0.47, "asymmetry": 0.04, "isotope": "11B", "quadrupole_coupling_size_MHz": 0.46, "highest_NQR_line_MHz": 0.23}, "B2": {"Vzz_1e21_V_per_m2": 0.74, "asymmetry": 0.62, "isotope": "11B", "quadrupole_coupling_size_MHz": 0.724, "highest_NQR_line_MHz": 0.384}, "B3": {"Vzz_1e21_V_per_m2": 0.9, "asymmetry": 0.03, "isotope": "11B", "quadrupole_coupling_size_MHz": 0.886, "highest_NQR_line_MHz": 0.443}, "B4": {"Vzz_1e21_V_per_m2": 1.02, "asymmetry": 0.49, "isotope": "11B", "quadrupole_coupling_size_MHz": 1.0, "highest_NQR_line_MHz": 0.52}, "B5": {"Vzz_1e21_V_per_m2": 0.76, "asymmetry": 0.8, "isotope": "11B", "quadrupole_coupling_size_MHz": 0.749, "highest_NQR_line_MHz": 0.413}, "B6": {"Vzz_1e21_V_per_m2": 0.69, "asymmetry": 0.34, "isotope": "11B", "quadrupole_coupling_size_MHz": 0.679, "highest_NQR_line_MHz": 0.346}}}, "ground_state": {"method": "r²SCAN", "program": "our DFT code", "energy_above_hull_meV_per_atom": 0, "magnetic_order_without_4f_moments": "none"}, "notes_on_the_results": {"notes": ["In 10²¹ V/m², Vzz comes out as −4.87 (asymmetry 0.55) at Ho1 and −7.09 (asymmetry 0.41) at Ho2. That isn't given as a value, since the 4f electrons are frozen as a round shell, which leaves out their own gradient.", "By Löwdin's projections in our DFT code, Os's d orbitals hold 6.74 electrons, and dxy + dx²−y² − (dxz + dyz)/2 − dz² is −0.11, with z along the axis of Vzz. These counts move charge from anions to cations, so they compare only between sites with like neighbours, and to about 0.03 electron. A positive imbalance makes Vzz more positive, but uneven p orbitals, which aren't counted, often outweigh it.", "At B1, B2, B3, B4, B5 and B6, a coarser mesh of k-points may change the gradient by up to a quarter, or by 0.04 × 10²¹ V/m² where it is small.", "Where the asymmetry is near 1, Vzz's sign and axis say little."]}, "run_times": {"this_property": ["Our DFT code, r²SCAN single point with electric field gradients (36 atoms, 240 k-points): 2.6 min on 4 vCPUs (Intel Xeon).", "Our DFT code, r²SCAN single point with electric field gradients on a coarser k-mesh as a check (36 atoms, 144 k-points): 73 s on 4 vCPUs (Intel Xeon).", "Our DFT code, r²SCAN single point (36 atoms, 240 k-points): 33 s on 16 vCPUs (AMD EPYC).", "Together these used 24 vCPU-minutes."]}}